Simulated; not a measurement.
{"formula": "La2Co2Sn", "space_group": "C2/c", "property": "Mössbauer parameters", "of": {"nucleus": "119Sn"}, "method": {"name": "r²SCAN", "program": "dft", "known_error": "In our tests its isomer shifts missed 27 measured ones by 0.12 mm/s on average, and its splittings were typically a quarter off, and too large for tin(II)."}, "notes": ["The parameters are for atoms at rest. Velocities are for the γ ray of 23.87 keV. The splitting has the sign of eQVzz, for the excited level's tabulated quadrupole moment Q of −132 mb (Stone, IAEA, INDC(NDS)-0833, 2021).", "The hyperfine field rests on the calculated magnetic order, leaves out its orbital and dipolar parts, and isn't given as a value. At Sb in Pd₂MnSb it was 15% too large (Phys. Rev. C 13, OSTI 7362589).", "The isomer shift is against CaSnO₃ or SnO₂, from the density at the nucleus by a straight line that is fitted to the measured shifts of 27 sites. How well it ranks similar crystals hasn't been tested.", "Spin–orbit coupling is left out, which can move the gradients at and beside Sn. In our tests it moved some heavy elements' by next to nothing, and Bi's in Bi₂Se₃ by over half.", "The gradients are those of the magnetic state, whose order, uneven filling of the orbitals or slight distortion can give a site a gradient or an asymmetry that the structure's symmetry forbids.", "The remaining notes are on the crystal's structure and ground state.", "r²SCAN puts the magnetic metals Cr, Fe and Co too low in energy beside many of their compounds, so one that has been made can seem unstable, most of all where that element is among its competing phases.", "r²SCAN can give a metal moments that are too large, or that the real one lacks, and can choose the wrong order."], "values": {"sites": {"Sn": {"isomer_shift_mm_per_s": 1.72, "quadrupole_splitting_mm_per_s": -0.19, "Vzz_1e21_V_per_m2": 2.23, "asymmetry": 0.49, "Vzz_axis": "at 88° to its shortest bond (to Co)", "contact_hyperfine_field_T": null}}}, "structure": {"cell": {"a": 10.053, "b": 5.863, "c": 8.036, "beta": 103.56}, "sites": [["La", "8f", 0.1493, 0.1354, 0.15], ["Co", "8f", 0.1553, 0.3489, 0.4983], ["Sn", "4e", 0, 0.631, 0.25]], "relaxed_in": "r²SCAN", "starting_structure": "a guess, made by putting other elements into a known structure and scaling its cell"}, "ground_state": {"method": "r²SCAN", "program": "dft", "energy_above_hull_meV_per_atom": 169, "magnetic_order": "antiferromagnetic"}, "notes_on_the_results": {"notes": ["At Sn the calculation gives a contact hyperfine field of zero.", "By Löwdin's projections, Sn's valence shell holds 1.40 s and 3.17 p electrons, of which the p orbital along the axis of Vzz holds 1.04 electrons, and the two across it 1.06 each on average. These counts move charge from anions to cations, so they compare only between sites with like neighbours, and to about 0.03 electron. In our tests an imbalance of under 0.2 electron followed the gradient poorly. In a few test crystals an s electron was worth about +3.6 mm/s of shift, and a p electron −0.4."]}, "run_times": {"this_property": ["r²SCAN single point with electric field gradients, 2 runs (10 atoms, spin-polarised): 3.1 min (810 k-points) and 5.9 min (1,764 k-points) on 16 vCPUs (AMD EPYC).", "r²SCAN single point (10 atoms, 405 k-points, spin-polarised): 3.0 min on 16 vCPUs (Intel Xeon).", "Together these used 3.2 vCPU-hours."]}}